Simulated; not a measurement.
{"formula": "Sr2Pd4SnAs3", "space_group": "P-4m2", "property": "plasma frequency and Fermi velocity", "method": {"name": "r²SCAN", "program": "The DFT code and BoltzTraP2 26.3.1", "known_error": "In our tests on 28 metals, its plasma frequencies missed the measured ones by 13% in the median and were mostly too high, most of all in the magnets Fe and FeSn, at 1.7 and 2.6 times the measured."}, "notes": ["BoltzTraP2 interpolated the bands from 654 irreducible k-points. The sums over the Fermi surface are at 300 K, without spin–orbit coupling. The plasma frequency is Drude's, unscreened. All electrons are taken to have one mean free path λ, which isn't calculated. Correlations that make electrons heavier are left out."], "values": {"plasma_frequency_eV": 4.31, "rms_fermi_velocity_1e5_m_per_s": 5.27, "resistivity_times_mean_free_path_1e-16_ohm_m2": 14.6, "lowest_plasma_frequency_eV": 3.69, "highest_plasma_frequency_eV": 4.59, "resistivity_times_mean_free_path_along_best_axis_1e-16_ohm_m2": 13.1, "resistivity_times_mean_free_path_along_worst_axis_1e-16_ohm_m2": 19.0}, "structure": {"cell": {"a": 4.417, "c": 10.603}, "sites": [["Sr", "2g", 0, 0.5, 0.2376], ["Pd", "1a", 0, 0, 0], ["Pd", "1b", 0.5, 0.5, 0], ["Pd", "2g", 0, 0.5, 0.6398], ["Sn", "1c", 0.5, 0.5, 0.5], ["As", "1d", 0, 0, 0.5], ["As", "2g", 0, 0.5, 0.8749]], "relaxed_in": "r²SCAN", "starting_structure": "a calculated one from the Alexandria database"}, "ground_state": {"method": "r²SCAN", "program": "dft", "energy_above_hull_meV_per_atom": 64, "magnetic_order": "none"}, "notes_on_the_results": {"notes": ["The plasma frequency is 4.59 eV in the ab plane and 3.69 along c, with a root mean square of 4.31. On their own k-mesh, these sums have 0.53 states per eV and atom at the Fermi level.", "The resistivity times λ is 13.1 × 10⁻¹⁶ Ω m² in the ab plane and 19.0 along c, with a harmonic mean of 14.6."]}, "run_times": {"this_property": ["r²SCAN single point with band energies (10 atoms, 256 k-points, bands at 50 k-points): 31 s on 4 vCPUs (Intel Xeon).", "r²SCAN single point with band energies, 6 runs (10 atoms, 256 k-points): from 20 s (bands at 105 k-points) to 42 s (bands at 320 k-points) on 16 vCPUs (AMD EPYC), summing to 3.2 min.", "BoltzTraP2, band interpolation and Boltzmann transport, 4 runs (10 atoms, 6 bands): from 5 s (50 irreducible k-points) to 7 s (654 irreducible k-points) on 4 vCPUs (AMD EPYC), summing to 22 s.", "Together these used 55 vCPU-minutes."]}}